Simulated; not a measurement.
{"series": "A free film of brookite (Pbca) TiO2 with (001) faces, 6 layers of cations thick, at its crystal's own lattice, with n × (H2O taken up) on each face of the cell", "what_changes": "the number n", "about": "These values are gathered from the members' own records, and the series may have further members that aren't given here. A pair of members is compared in the methods that have both. The methods disagree on it if two put it in opposite orders, each by more than any stated margin, and it's otherwise too close to tell if one is within that margin. Signs are counted likewise. A percentage is null where the mean size is within the margin. Agreement between methods doesn't show that they're right.", "quantities": [{"quantity": "the mean surface energy of its two faces, against free H2O at 0 K, in J/m²", "methods_and_checks": ["Single points, in VASP unless another code is named, on r²SCAN+rVV10 structures that the learned potential PET-MAD searched, at 0 K with static nuclei. One-shot HSE06 is HSE06's energy and levels on r²SCAN+rVV10's orbitals, without self-consistency. r²SCAN+rVV10's adsorption energies of water, with no vibrations, against 10 heats measured on oxides' powders: 39% off on average (our mark is 25%), and 10 are too large in size; the changes between them are 59% off (mark 50%), and 26 of 33 go the right way. This missed our marks. r²SCAN+rVV10's adsorption energies of water and ammonia, with no vibrations, against 6 from thermal desorption off single faces of TiO2 and MgO: 24% off on average (our mark is 25%), and 5 are too large in size; the changes between them are 40% off (mark 50%), and 6 of 6 go the right way. This met our marks. r²SCAN+rVV10's surface energies with water, against 7 measured on powders: 62% off on average (our mark is 25%), and 0 are too large in size; the changes between them are 92% off (mark 50%), and 13 of 17 go the right way. This missed our marks. A search with twice the effort, from another seed, found a lower form, by over 0.02 J/m², in 3 of 34 films with an ending or moved ions that keep their phase. The largest gain was 0.09 J/m², or 8% of their mean surface energy. The records give the forms so found, but a film with no such start may have missed as much."], "members": [{"member": "n = 1", "note": "It lies on another cut of the crystal than the one that breaks the fewest bonds, on which it ended higher or left its phase. Like films may lie on either cut, and a difference between them can be mainly due to that.", "r²SCAN+rVV10": 0.837, "r²SCAN": 0.631, "PBEsol": 0.547, "LDA": 0.692, "one-shot HSE06": 0.502}, {"member": "n = 3", "note": "It lies on another cut of the crystal than the one that breaks the fewest bonds, on which it ended higher or left its phase. Like films may lie on either cut, and a difference between them can be mainly due to that.", "r²SCAN+rVV10": 0.07, "r²SCAN": -0.015, "PBEsol": -0.09, "LDA": -0.229, "one-shot HSE06": -0.007}, {"member": "n = 5", "note": "It lies on another cut of the crystal than the one that breaks the fewest bonds, on which it ended higher or left its phase. Like films may lie on either cut, and a difference between them can be mainly due to that. Some of its molecules are on no cation, and its levels depend on how those are turned, so they aren't compared.", "r²SCAN+rVV10": -0.507, "r²SCAN": -0.486, "PBEsol": -0.553, "LDA": -0.967, "one-shot HSE06": -0.319}, {"member": "n = 7", "note": "It lies on another cut of the crystal than the one that breaks the fewest bonds, on which it ended higher or left its phase. Like films may lie on either cut, and a difference between them can be mainly due to that. Some of its molecules are on no cation, and its levels depend on how those are turned, so they aren't compared.", "r²SCAN+rVV10": -0.998, "r²SCAN": -0.91, "PBEsol": -1.038, "LDA": -1.647, "one-shot HSE06": -0.678}], "agreement": {"margin": 0.02, "all methods": {"on_each_member's_sign": {"agree": 3, "disagree": 1}, "on_each_pair's_order": {"agree": 6, "disagree": 0}}, "r²SCAN against r²SCAN+rVV10": {"on_each_member's_sign": {"agree": 3, "disagree": 0, "too_close_to_tell": 1}, "on_each_pair's_order": {"agree": 6, "disagree": 0}, "mean_difference": -0.0455, "mean_absolute_difference_as_percent_of_the_mean_size": 16.6, "mean_absolute_difference_in_changes_between_members_as_percent_of_their_mean_size": 16.2}, "PBEsol against r²SCAN+rVV10": {"on_each_member's_sign": {"agree": 3, "disagree": 1}, "on_each_pair's_order": {"agree": 6, "disagree": 0}, "mean_difference": -0.134, "mean_absolute_difference_as_percent_of_the_mean_size": 22.2, "mean_absolute_difference_in_changes_between_members_as_percent_of_their_mean_size": 14.2}, "LDA against r²SCAN+rVV10": {"on_each_member's_sign": {"agree": 3, "disagree": 1}, "on_each_pair's_order": {"agree": 6, "disagree": 0}, "mean_difference": -0.388, "mean_absolute_difference_as_percent_of_the_mean_size": 64.4, "mean_absolute_difference_in_changes_between_members_as_percent_of_their_mean_size": 27.5}, "one-shot HSE06 against r²SCAN+rVV10": {"on_each_member's_sign": {"agree": 3, "disagree": 0, "too_close_to_tell": 1}, "on_each_pair's_order": {"agree": 6, "disagree": 0}, "mean_difference": 0.024, "mean_absolute_difference_as_percent_of_the_mean_size": 38.1, "mean_absolute_difference_in_changes_between_members_as_percent_of_their_mean_size": 36.7}}}, {"quantity": "the film's energy over the compound's usual crystal, against free H2O at 0 K, in meV per cation", "methods_and_checks": ["Single points, in VASP unless another code is named, on r²SCAN+rVV10 structures that the learned potential PET-MAD searched, at 0 K with static nuclei. One-shot HSE06 is HSE06's energy and levels on r²SCAN+rVV10's orbitals, without self-consistency. r²SCAN+rVV10's adsorption energies of water, with no vibrations, against 10 heats measured on oxides' powders: 39% off on average (our mark is 25%), and 10 are too large in size; the changes between them are 59% off (mark 50%), and 26 of 33 go the right way. This missed our marks. r²SCAN+rVV10's adsorption energies of water and ammonia, with no vibrations, against 6 from thermal desorption off single faces of TiO2 and MgO: 24% off on average (our mark is 25%), and 5 are too large in size; the changes between them are 40% off (mark 50%), and 6 of 6 go the right way. This met our marks. r²SCAN+rVV10's surface energies with water, against 7 measured on powders: 62% off on average (our mark is 25%), and 0 are too large in size; the changes between them are 92% off (mark 50%), and 13 of 17 go the right way. This missed our marks. A search with twice the effort, from another seed, found a lower form, by over 0.02 J/m², in 3 of 34 films with an ending or moved ions that keep their phase. The largest gain was 0.09 J/m², or 8% of their mean surface energy. The records give the forms so found, but a film with no such start may have missed as much."], "members": [{"member": "n = 1", "note": "It lies on another cut of the crystal than the one that breaks the fewest bonds, on which it ended higher or left its phase. Like films may lie on either cut, and a difference between them can be mainly due to that.", "r²SCAN+rVV10": 201.5, "r²SCAN": 135.0, "PBEsol": 100.0, "LDA": 148.0, "one-shot HSE06": 87.6}, {"member": "n = 3", "note": "It lies on another cut of the crystal than the one that breaks the fewest bonds, on which it ended higher or left its phase. Like films may lie on either cut, and a difference between them can be mainly due to that.", "r²SCAN+rVV10": 2.5, "r²SCAN": -32.7, "PBEsol": -65.2, "LDA": -91.1, "one-shot HSE06": -44.5}, {"member": "n = 5", "note": "It lies on another cut of the crystal than the one that breaks the fewest bonds, on which it ended higher or left its phase. Like films may lie on either cut, and a difference between them can be mainly due to that. Some of its molecules are on no cation, and its levels depend on how those are turned, so they aren't compared.", "r²SCAN+rVV10": -147.2, "r²SCAN": -154.7, "PBEsol": -185.4, "LDA": -282.6, "one-shot HSE06": -125.4}, {"member": "n = 7", "note": "It lies on another cut of the crystal than the one that breaks the fewest bonds, on which it ended higher or left its phase. Like films may lie on either cut, and a difference between them can be mainly due to that. Some of its molecules are on no cation, and its levels depend on how those are turned, so they aren't compared.", "r²SCAN+rVV10": -274.7, "r²SCAN": -264.8, "PBEsol": -311.2, "LDA": -458.9, "one-shot HSE06": -218.6}], "agreement": {"margin": 3.0, "all methods": {"on_each_member's_sign": {"agree": 3, "disagree": 0, "too_close_to_tell": 1}, "on_each_pair's_order": {"agree": 6, "disagree": 0}}, "r²SCAN against r²SCAN+rVV10": {"on_each_member's_sign": {"agree": 3, "disagree": 0, "too_close_to_tell": 1}, "on_each_pair's_order": {"agree": 6, "disagree": 0}, "mean_difference": -24.8, "mean_absolute_difference_as_percent_of_the_mean_size": 19.0, "mean_absolute_difference_in_changes_between_members_as_percent_of_their_mean_size": 16.3}, "PBEsol against r²SCAN+rVV10": {"on_each_member's_sign": {"agree": 3, "disagree": 0, "too_close_to_tell": 1}, "on_each_pair's_order": {"agree": 6, "disagree": 0}, "mean_difference": -61.0, "mean_absolute_difference_as_percent_of_the_mean_size": 39.0, "mean_absolute_difference_in_changes_between_members_as_percent_of_their_mean_size": 14.2}, "LDA against r²SCAN+rVV10": {"on_each_member's_sign": {"agree": 3, "disagree": 0, "too_close_to_tell": 1}, "on_each_pair's_order": {"agree": 6, "disagree": 0}, "mean_difference": -117.0, "mean_absolute_difference_as_percent_of_the_mean_size": 74.6, "mean_absolute_difference_in_changes_between_members_as_percent_of_their_mean_size": 27.5}, "one-shot HSE06 against r²SCAN+rVV10": {"on_each_member's_sign": {"agree": 3, "disagree": 0, "too_close_to_tell": 1}, "on_each_pair's_order": {"agree": 6, "disagree": 0}, "mean_difference": -20.8, "mean_absolute_difference_as_percent_of_the_mean_size": 38.2, "mean_absolute_difference_in_changes_between_members_as_percent_of_their_mean_size": 36.7}}}, {"quantity": "the film's gap, in eV", "methods_and_checks": ["Single points, in VASP unless another code is named, on r²SCAN+rVV10 structures that the learned potential PET-MAD searched, at 0 K with static nuclei. One-shot HSE06 is HSE06's energy and levels on r²SCAN+rVV10's orbitals, without self-consistency. The crystals' ionisation energies in HSE06, one-shot or self-consistent, against 9 from photoemission on oxides and GaN: 7% off on average (our mark is 10%), and 3 are too large in size; the changes between them are 71% off (mark 50%), and 24 of 27 go the right way. This missed our marks. A search with twice the effort, from another seed, found a lower form, by over 0.02 J/m², in 3 of 34 films with an ending or moved ions that keep their phase. The largest gain was 0.09 J/m², or 8% of their mean surface energy. The records give the forms so found, but a film with no such start may have missed as much. With hydrogen on the faces, the levels depend on which of several nearly tied arrangements is lowest. In 33 of our first 94 watered films with several forms, those within 0.1 eV of each other differed by over 0.5 eV in the vacuum's step, and by up to 1.9 eV, or 30% of an ionisation energy. One-shot gaps are wider than self-consistent ones by 10% in TiO2, 32% in CeO2, and within 5% of them in our other compounds that had both."], "members": [{"member": "n = 1", "note": "It lies on another cut of the crystal than the one that breaks the fewest bonds, on which it ended higher or left its phase. Like films may lie on either cut, and a difference between them can be mainly due to that.", "r²SCAN+rVV10": 2.84, "one-shot HSE06": 4.4}, {"member": "n = 3", "note": "It lies on another cut of the crystal than the one that breaks the fewest bonds, on which it ended higher or left its phase. Like films may lie on either cut, and a difference between them can be mainly due to that.", "r²SCAN+rVV10": 2.83, "one-shot HSE06": 4.36}, {"member": "n = 5", "note": "It lies on another cut of the crystal than the one that breaks the fewest bonds, on which it ended higher or left its phase. Like films may lie on either cut, and a difference between them can be mainly due to that. Some of its molecules are on no cation, and its levels depend on how those are turned, so they aren't compared."}, {"member": "n = 7", "note": "It lies on another cut of the crystal than the one that breaks the fewest bonds, on which it ended higher or left its phase. Like films may lie on either cut, and a difference between them can be mainly due to that. Some of its molecules are on no cation, and its levels depend on how those are turned, so they aren't compared."}], "agreement": {"margin": 0.05, "one-shot HSE06 against r²SCAN+rVV10": {"on_each_member's_sign": {"agree": 2, "disagree": 0}, "on_each_pair's_order": {"agree": 0, "disagree": 0, "too_close_to_tell": 1}, "mean_difference": 1.55, "mean_absolute_difference_as_percent_of_the_mean_size": 54.5, "mean_absolute_difference_in_changes_between_members_as_percent_of_their_mean_size": null}}}, {"quantity": "the crystal's ionisation energy through the film's faces, as their mean, in eV", "methods_and_checks": ["Single points, in VASP unless another code is named, on r²SCAN+rVV10 structures that the learned potential PET-MAD searched, at 0 K with static nuclei. One-shot HSE06 is HSE06's energy and levels on r²SCAN+rVV10's orbitals, without self-consistency. The crystals' ionisation energies in HSE06, one-shot or self-consistent, against 9 from photoemission on oxides and GaN: 7% off on average (our mark is 10%), and 3 are too large in size; the changes between them are 71% off (mark 50%), and 24 of 27 go the right way. This missed our marks. A search with twice the effort, from another seed, found a lower form, by over 0.02 J/m², in 3 of 34 films with an ending or moved ions that keep their phase. The largest gain was 0.09 J/m², or 8% of their mean surface energy. The records give the forms so found, but a film with no such start may have missed as much. With hydrogen on the faces, the levels depend on which of several nearly tied arrangements is lowest. In 33 of our first 94 watered films with several forms, those within 0.1 eV of each other differed by over 0.5 eV in the vacuum's step, and by up to 1.9 eV, or 30% of an ionisation energy. One-shot gaps are wider than self-consistent ones by 10% in TiO2, 32% in CeO2, and within 5% of them in our other compounds that had both."], "members": [{"member": "n = 1", "note": "It lies on another cut of the crystal than the one that breaks the fewest bonds, on which it ended higher or left its phase. Like films may lie on either cut, and a difference between them can be mainly due to that.", "r²SCAN+rVV10": 7.24, "one-shot HSE06": 7.93}, {"member": "n = 3", "note": "It lies on another cut of the crystal than the one that breaks the fewest bonds, on which it ended higher or left its phase. Like films may lie on either cut, and a difference between them can be mainly due to that.", "r²SCAN+rVV10": 5.86, "one-shot HSE06": 6.55}, {"member": "n = 5", "note": "It lies on another cut of the crystal than the one that breaks the fewest bonds, on which it ended higher or left its phase. Like films may lie on either cut, and a difference between them can be mainly due to that. Some of its molecules are on no cation, and its levels depend on how those are turned, so they aren't compared."}, {"member": "n = 7", "note": "It lies on another cut of the crystal than the one that breaks the fewest bonds, on which it ended higher or left its phase. Like films may lie on either cut, and a difference between them can be mainly due to that. Some of its molecules are on no cation, and its levels depend on how those are turned, so they aren't compared."}], "agreement": {"margin": 0.05, "one-shot HSE06 against r²SCAN+rVV10": {"on_each_member's_sign": {"agree": 2, "disagree": 0}, "on_each_pair's_order": {"agree": 1, "disagree": 0}, "mean_difference": 0.69, "mean_absolute_difference_as_percent_of_the_mean_size": 10.5, "mean_absolute_difference_in_changes_between_members_as_percent_of_their_mean_size": 0.0}}}, {"quantity": "the energy of the change from the bare film, against free H2O at 0 K, in eV for each (H2O taken up)", "methods_and_checks": ["Single points, in VASP unless another code is named, on r²SCAN+rVV10 structures that the learned potential PET-MAD searched, at 0 K with static nuclei. One-shot HSE06 is HSE06's energy and levels on r²SCAN+rVV10's orbitals, without self-consistency. r²SCAN+rVV10's adsorption energies of water, with no vibrations, against 10 heats measured on oxides' powders: 39% off on average (our mark is 25%), and 10 are too large in size; the changes between them are 59% off (mark 50%), and 26 of 33 go the right way. This missed our marks. r²SCAN+rVV10's adsorption energies of water and ammonia, with no vibrations, against 6 from thermal desorption off single faces of TiO2 and MgO: 24% off on average (our mark is 25%), and 5 are too large in size; the changes between them are 40% off (mark 50%), and 6 of 6 go the right way. This met our marks. r²SCAN+rVV10's surface energies with water, against 7 measured on powders: 62% off on average (our mark is 25%), and 0 are too large in size; the changes between them are 92% off (mark 50%), and 13 of 17 go the right way. This missed our marks. A search with twice the effort, from another seed, found a lower form, by over 0.02 J/m², in 3 of 34 films with an ending or moved ions that keep their phase. The largest gain was 0.09 J/m², or 8% of their mean surface energy. The records give the forms so found, but a film with no such start may have missed as much."], "members": [{"member": "n = 1", "note": "It lies on another cut of the crystal than the one that breaks the fewest bonds, on which it ended higher or left its phase. Like films may lie on either cut, and a difference between them can be mainly due to that.", "r²SCAN+rVV10": -1.483, "r²SCAN": -1.243, "PBEsol": -1.13, "LDA": -1.63, "one-shot HSE06": -0.898}, {"member": "n = 3", "note": "It lies on another cut of the crystal than the one that breaks the fewest bonds, on which it ended higher or left its phase. Like films may lie on either cut, and a difference between them can be mainly due to that.", "r²SCAN+rVV10": -1.29, "r²SCAN": -1.085, "PBEsol": -1.037, "LDA": -1.5, "one-shot HSE06": -0.828}, {"member": "n = 5", "note": "It lies on another cut of the crystal than the one that breaks the fewest bonds, on which it ended higher or left its phase. Like films may lie on either cut, and a difference between them can be mainly due to that. Some of its molecules are on no cation, and its levels depend on how those are turned, so they aren't compared.", "r²SCAN+rVV10": -1.133, "r²SCAN": -0.944, "PBEsol": -0.911, "LDA": -1.359, "one-shot HSE06": -0.691}, {"member": "n = 7", "note": "It lies on another cut of the crystal than the one that breaks the fewest bonds, on which it ended higher or left its phase. Like films may lie on either cut, and a difference between them can be mainly due to that. Some of its molecules are on no cation, and its levels depend on how those are turned, so they aren't compared.", "r²SCAN+rVV10": -1.028, "r²SCAN": -0.863, "PBEsol": -0.866, "LDA": -1.273, "one-shot HSE06": -0.653}], "agreement": {"margin": 0.03, "all methods": {"on_each_member's_sign": {"agree": 4, "disagree": 0}, "on_each_pair's_order": {"agree": 6, "disagree": 0}}, "r²SCAN against r²SCAN+rVV10": {"on_each_member's_sign": {"agree": 4, "disagree": 0}, "on_each_pair's_order": {"agree": 6, "disagree": 0}, "mean_difference": 0.2, "mean_absolute_difference_as_percent_of_the_mean_size": 16.2, "mean_absolute_difference_in_changes_between_members_as_percent_of_their_mean_size": 15.8}, "PBEsol against r²SCAN+rVV10": {"on_each_member's_sign": {"agree": 4, "disagree": 0}, "on_each_pair's_order": {"agree": 6, "disagree": 0}, "mean_difference": 0.248, "mean_absolute_difference_as_percent_of_the_mean_size": 20.1, "mean_absolute_difference_in_changes_between_members_as_percent_of_their_mean_size": 39.7}, "LDA against r²SCAN+rVV10": {"on_each_member's_sign": {"agree": 4, "disagree": 0}, "on_each_pair's_order": {"agree": 6, "disagree": 0}, "mean_difference": -0.207, "mean_absolute_difference_as_percent_of_the_mean_size": 16.8, "mean_absolute_difference_in_changes_between_members_as_percent_of_their_mean_size": 20.4}, "one-shot HSE06 against r²SCAN+rVV10": {"on_each_member's_sign": {"agree": 4, "disagree": 0}, "on_each_pair's_order": {"agree": 6, "disagree": 0}, "mean_difference": 0.466, "mean_absolute_difference_as_percent_of_the_mean_size": 37.8, "mean_absolute_difference_in_changes_between_members_as_percent_of_their_mean_size": 42.7}}}, {"quantity": "the mean surface stress, in N/m", "methods_and_checks": ["Single points, in VASP unless another code is named, on r²SCAN+rVV10 structures that the learned potential PET-MAD searched, at 0 K with static nuclei. One-shot HSE06 is HSE06's energy and levels on r²SCAN+rVV10's orbitals, without self-consistency. It hasn't been checked against measurements. A search with twice the effort, from another seed, found a lower form, by over 0.02 J/m², in 3 of 34 films with an ending or moved ions that keep their phase. The largest gain was 0.09 J/m², or 8% of their mean surface energy. The records give the forms so found, but a film with no such start may have missed as much."], "members": [{"member": "n = 1", "note": "It lies on another cut of the crystal than the one that breaks the fewest bonds, on which it ended higher or left its phase. Like films may lie on either cut, and a difference between them can be mainly due to that.", "r²SCAN+rVV10": -0.21}, {"member": "n = 3", "note": "It lies on another cut of the crystal than the one that breaks the fewest bonds, on which it ended higher or left its phase. Like films may lie on either cut, and a difference between them can be mainly due to that.", "r²SCAN+rVV10": -1.27}, {"member": "n = 5", "note": "It lies on another cut of the crystal than the one that breaks the fewest bonds, on which it ended higher or left its phase. Like films may lie on either cut, and a difference between them can be mainly due to that. Some of its molecules are on no cation, and its levels depend on how those are turned, so they aren't compared.", "r²SCAN+rVV10": -0.82}, {"member": "n = 7", "note": "It lies on another cut of the crystal than the one that breaks the fewest bonds, on which it ended higher or left its phase. Like films may lie on either cut, and a difference between them can be mainly due to that. Some of its molecules are on no cation, and its levels depend on how those are turned, so they aren't compared.", "r²SCAN+rVV10": -1.03}]}]}